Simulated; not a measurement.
{"formula": "C4H5N3O2", "space_group": "P2_1/c", "property": "refractive index and optical absorption", "method": {"name": "r²SCAN+rVV10 by independent particles, moved to HSE06's gap, without excitons, local fields, phonons or spin–orbit coupling", "program": "dft", "known_error": "In our tests on three crystals of molecules or rare-gas atoms the refractive index was 6 to 9% too high, partly because their relaxed cells are denser than the measured ones."}, "notes": ["Local fields, which are strong in a molecule or a molecular ion, would lower the index most along its bonds, and can halve the birefringence, though they hardly changed a carbonate's.", "The onsets rest on HSE06's gap, which is too narrow in such crystals, and leave out excitons, which lower a real edge and so take back much of that error, or reverse it. In our two tests, that gap lay 0.3 and 0.4 eV above the measured edge of absorption.", "The remaining notes are on the crystal's structure and ground state.", "In a crystal of molecules, the gap in r²SCAN+rVV10 was typically 35 to 45% narrower than by G₀W₀ in our tests."], "caution": "The crystal's structure or ground state is in some doubt; see the notes after the results.", "structure": {"cell": {"a": 3.772, "b": 17.745, "c": 8.123, "beta": 102.48}, "sites": [["C", "4e", -0.0019, 0.0982, 0.2643], ["C", "4e", 0.031, 0.0336, 0.7411], ["C", "4e", 0.17, 0.3349, 0.8554], ["C", "4e", 0.2801, 0.2208, 0.9139], ["H", "4e", -0.0096, 0.036, 0.8701], ["H", "4e", 0.1119, 0.579, 0.8353], ["H", "4e", 0.3195, 0.035, 0.7415], ["H", "4e", 0.2927, 0.7513, 0.8703], ["H", "4e", 0.2854, 0.1601, 0.9182], ["O", "4e", 0.127, 0.0346, 0.3397], ["O", "4e", 0.2347, 0.6026, 0.3649], ["N", "4e", 0.0652, 0.2358, 0.3025], ["N", "4e", 0.4352, 0.1631, 0.4924], ["N", "4e", 0.4996, 0.7362, 0.9732]], "relaxed_in": "r²SCAN+rVV10", "starting_structure": "a measured one from the Crystallography Open Database"}, "values": {"refractive_index_at_long_wavelengths": 1.66, "electronic_permittivity": 2.76, "refractive_index_at_589_nm": 1.69, "refractive_index_at_589_nm_by_polarisation": {"at 36° from a": 1.45, "along b": 1.77, "at 48° from c": 1.83}, "birefringence_at_long_wavelengths": 0.348, "birefringence_at_589_nm": 0.376, "abbe_number": 35, "onset_of_direct_absorption_at_1_per_μm_eV": 5.18, "onset_above_band_gap_eV": 0.0, "onset_of_direct_absorption_at_10_per_μm_eV": 5.22, "direct_absorption_at_589_nm_per_μm": 0, "efficiency_of_an_ideal_solar_cell_0.5_μm_thick_by_direct_absorption_percent": 0.0}, "ground_state": {"method": "r²SCAN+rVV10", "program": "dft", "energy_above_hull_meV_per_atom": 243, "magnetic_order": "none"}, "notes_on_the_results": {"notes": ["Every transition is moved up by 0.95 eV, which makes the least direct gap 5.18 eV, as in HSE06. That is also its band gap.", "The transition across r²SCAN+rVV10's least direct gap, at Γ, is allowed: its Kane energy 2|p|²/m is 1.20 eV, as a mean over polarisations. Several states lie at each end, and the Kane energy is summed over those at one end.", "Some polarisation reaches 1 per μm at 5.18 eV, and at 5.54 eV all of them do, a spread of 0.36 eV. The first polarisation lies at 40° from a and the last at 33° from c, 85° apart.", "Up to 12 eV, the mean ε₂, smoothed by 0.1 eV, has 5 peaks, of which the lowest in energy and the most prominent are 1.7 at 5.4 eV, 2.7 at 6.4 eV, 2.8 at 6.9 eV and 1.5 at 8.3 eV.", "The remaining notes are on the crystal's structure and ground state.", "Its volume ends 8% smaller than in the measured structure from which it began. The calculation leaves out thermal and zero-point expansion.", "Another structure of this formula, a measured one (COD 2007009) in space group P2_1, made of separate C₄H₅O₂N₃ molecules whose atoms are bonded differently, lies 75 meV per atom below the crystal."]}, "run_times": {"this_property": ["HSE06 single point with band energies (56 atoms, 12 k-points, bands at 6 k-points): 49 s on 16 vCPUs (Intel Xeon).", "r²SCAN+rVV10 single point with independent-particle optics (56 atoms, 36 k-points, 18-point k-mesh for the optics, 228 bands, k·p interpolation between the k-points): 2.1 min on 16 vCPUs (Intel Xeon).", "r²SCAN+rVV10 single point with independent-particle optics (56 atoms, 36 k-points, 1 k-point for the optics, 84 empty bands): 33 s on 16 vCPUs (Intel Xeon).", "Together these used 56 vCPU-minutes."]}}